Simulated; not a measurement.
{"material": "amorphous Y₀.₇Si₀.₃O₁.₄₁N₀.₁₆ on SiGe₃", "family": "amorphous insulators on silicon, germanium and other cubic channels", "design": {"channel": "SiGe3", "host": "Y", "guest": "Si", "share": 0.3, "nitrogen": 0.1}, "what": "one periodic stack of amorphous Y₀.₇Si₀.₃O₁.₄₁N₀.₁₆ and SiGe₃(001), with two interfaces", "formula": "Y35Ge64N9O85Si39", "method": "A stack is periodic, with two abrupt interfaces on SiGe₃(001), and has no native oxide, interlayer, hydrogen or fixed charge. The insulator has just enough extra anions to take the electrons of the faces' cut bonds. The channel is an unstrained, ordered cell of eight atoms, and not a random alloy. The insulator was melted and quenched between the faces by the learned potential PET-MAD, with every mass set to 25 u, under restraints that keep the channel whole, its back bonds free of anions, the anions apart and the film unpolarised. Then r²SCAN relaxed it for up to about eight steps at one k-point, with the channel's inner planes held, and lined up the two sides by the potentials at their atoms. The insulator's edges are medians over 6 cells of the glass alone, which PET-MAD quenched and r²SCAN relaxed. They are from PBE0 with 1/ε∞ of exact exchange, in one snapshot of PET-MAD's zero-point and 300 K vibrations. The channel's edges are HSE06's at r²SCAN's lattice, with the valence edge raised as spin–orbit coupling raises r²SCAN's. The code is our DFT code, but for the channel's lattice and spin–orbit shift and the glass's ε∞, which are VASP's.", "check_against_measurements": {"summary": "This method failed its check, against internal photoemission from one group on 12 channels and photoemission from seven groups on silicon. Between channels, a change in the insulator's conduction edge over the channel's valence edge was 0.68 eV off (root mean square), where 0.5 was allowed and predicting no change gives 0.70. A change of insulator was 0.69 eV off for electrons, against 0.64, and 0.87 for holes, against 0.92. Without silica, both were about twice as far off as predicting no change. Against internal photoemission, the conduction edges of insulators other than silica lay 0.5 eV too low on silicon, on average, and 0.5 eV too high on germanium. Barriers for holes were 0.7 eV too high on average, and Al₂O₃'s and HfO₂'s on silicon 0.9 to 2.3 eV too high. Nine of the alloy channels weren't compared, SiGe among them. The channel's gap, which the barrier for electrons subtracts, is unchecked, as are the density, the permittivity and the bonds.", "properties": {}}, "caveats": ["The potential feels no long-range field, and it sets where the ions near the interface end up, and so the interface's dipole. Melting eight pairs again in r²SCAN moved their mean barriers by up to 0.7 eV, and the standard errors leave that out.", "A stack has a gap if r²SCAN gives it over 0.3 eV at its one k-point. The others are averaged in, and the mean is unsound if they are the majority.", "By our own rule, a cell is partly crystallised if its cations' strongest Bragg peak is over half a perfect crystal's. Glassy ones have 0.15 to 0.4 of it, and some lie between.", "The hybrid's gaps of these glasses can miss those of real films by about 2 eV either way. Silica's is 9.9 eV against a measured 8.9 (Afanas'ev and Stesmans, 2000)."], "this_stack": {"electron_barrier_ev": 1.701, "hole_barrier_ev": 3.19, "r2scan_gap_at_one_k_point_ev": 1.113}, "mean_of_all_stacks": {"electron_barrier_ev": 2.541, "hole_barrier_ev": 2.35, "percent_with_a_gap": 90.0}, "partly_crystallised": false, "strongest_bragg_peak_of_the_cations": 0.202, "mean_atom_of_the_channel_faces": {"bonds_to_insulator_anions": 2.125, "bonds_to_insulator_cations": 0.062, "bonds_along_the_face": 0.0, "share_with_under_four_bonds": 0.0}, "largest_force_left_ev_angstrom": 0.062, "quench_ps": 13.8, "structure_from_learned_potential": {"lattice_angstrom": [[11.229, 0.0, 0.0], [0.0, 11.229, 0.0], [0.0, 0.0, 32.881]], "sites_fractional": [["Ge", 0.9939, 0.9684, 0.4254], ["Ge", 0.2572, 0.2543, 0.4184], ["Ge", 0.9801, 0.4945, 0.418], ["Ge", 0.2625, 0.7714, 0.4287], ["Ge", 0.4761, 0.9783, 0.4323], ["Ge", 0.7847, 0.2745, 0.4304], ["Ge", 0.5041, 0.4793, 0.4336], ["Ge", 0.7306, 0.7308, 0.4294], ["Ge", 0.3813, 0.1154, 0.3825], ["Ge", 0.3744, 0.6147, 0.3902], ["Ge", 0.877, 0.1204, 0.3878], ["Ge", 0.8553, 0.6249, 0.3793], ["Si", 0.1267, 0.3809, 0.3804], ["Si", 0.1334, 0.8729, 0.3805], ["Si", 0.6332, 0.3722, 0.3862], ["Si", 0.6224, 0.876, 0.3887], ["Si", 0.2515, 0.9993, 0.3405], ["Si", 0.2519, 0.5036, 0.3421], ["Si", 0.7465, 0.9979, 0.3451], ["Si", 0.7412, 0.4932, 0.3401], ["Ge", 0.9995, 0.2482, 0.3426], ["Ge", 0.9991, 0.749, 0.3417], ["Ge", 0.5054, 0.2504, 0.3431], ["Ge", 0.4992, 0.7482, 0.3455], ["Ge", 0.1264, 0.1236, 0.2988], ["Ge", 0.3736, 0.3764, 0.2988], ["Ge", 0.1264, 0.6236, 0.2988], ["Ge", 0.3736, 0.8764, 0.2988], ["Ge", 0.6264, 0.1236, 0.2988], ["Ge", 0.8736, 0.3764, 0.2988], ["Ge", 0.6264, 0.6236, 0.2988], ["Ge", 0.8736, 0.8764, 0.2988], ["Ge", 0.0014, 0.9986, 0.2552], ["Ge", 0.2486, 0.2514, 0.2552], ["Ge", 0.0014, 0.4986, 0.2552], ["Ge", 0.2486, 0.7514, 0.2552], ["Ge", 0.5014, 0.9986, 0.2552], ["Ge", 0.7486, 0.2514, 0.2552], ["Ge", 0.5014, 0.4986, 0.2552], ["Ge", 0.7486, 0.7514, 0.2552], ["Ge", 0.3736, 0.1236, 0.2125], ["Ge", 0.3736, 0.6236, 0.2125], ["Ge", 0.8736, 0.1236, 0.2125], ["Ge", 0.8736, 0.6236, 0.2125], ["Si", 0.1264, 0.3764, 0.2125], ["Si", 0.1264, 0.8764, 0.2125], ["Si", 0.6264, 0.3764, 0.2125], ["Si", 0.6264, 0.8764, 0.2125], ["Si", 0.2486, 0.9986, 0.1708], ["Si", 0.2486, 0.4986, 0.1708], ["Si", 0.7486, 0.9986, 0.1708], ["Si", 0.7486, 0.4986, 0.1708], ["Ge", 0.0014, 0.2514, 0.1707], ["Ge", 0.0014, 0.7514, 0.1707], ["Ge", 0.5014, 0.2514, 0.1707], ["Ge", 0.5014, 0.7514, 0.1707], ["Ge", 0.1264, 0.1236, 0.1281], ["Ge", 0.3736, 0.3764, 0.1281], ["Ge", 0.1264, 0.6236, 0.1281], ["Ge", 0.3736, 0.8764, 0.1281], ["Ge", 0.6264, 0.1236, 0.1281], ["Ge", 0.8736, 0.3764, 0.1281], ["Ge", 0.6264, 0.6236, 0.1281], ["Ge", 0.8736, 0.8764, 0.1281], ["Ge", 0.9936, 0.004, 0.0844], ["Ge", 0.2522, 0.2567, 0.0832], ["Ge", 0.0045, 0.4988, 0.0826], ["Ge", 0.2454, 0.758, 0.084], ["Ge", 0.5008, 0.0001, 0.0839], ["Ge", 0.7575, 0.2486, 0.0849], ["Ge", 0.5013, 0.4959, 0.0833], ["Ge", 0.7571, 0.7519, 0.0827], ["Ge", 0.3863, 0.1348, 0.0401], ["Ge", 0.3627, 0.6209, 0.0425], ["Ge", 0.8753, 0.1267, 0.0381], ["Ge", 0.8932, 0.6351, 0.0377], ["Si", 0.1438, 0.3933, 0.0397], ["Si", 0.1236, 0.8939, 0.0425], ["Si", 0.6502, 0.3836, 0.0439], ["Si", 0.6343, 0.8852, 0.0424], ["Si", 0.23, 0.0354, 0.0042], ["Si", 0.225, 0.5679, 0.9861], ["Si", 0.7344, 0.0161, 0.9963], ["Si", 0.7456, 0.5274, 0.0], ["Ge", 0.0328, 0.2425, 0.0013], ["Ge", 0.033, 0.7623, 0.9911], ["Ge", 0.5576, 0.2367, 0.0012], ["Ge", 0.522, 0.7328, 0.0068], ["Si", 0.655, 0.1024, 0.9176], ["O", 0.3502, 0.1142, 0.5239], ["O", 0.9993, 0.5806, 0.4632], ["O", 0.3985, 0.7526, 0.7461], ["O", 0.5332, 0.044, 0.478], ["O", 0.1968, 0.7125, 0.9772], ["O", 0.4921, 0.753, 0.9528], ["Y", 0.6314, 0.6132, 0.5114], ["Si", 0.935, 0.4303, 0.8235], ["O", 0.3433, 0.2383, 0.9326], ["O", 0.1722, 0.3707, 0.6669], ["Y", 0.9584, 0.1752, 0.9026], ["O", 0.1767, 0.6012, 0.604], ["Y", 0.3219, 0.8017, 0.9256], ["O", 0.1422, 0.811, 0.8814], ["O", 0.5398, 0.3437, 0.9583], ["O", 0.7918, 0.9384, 0.9605], ["Si", 0.4515, 0.3667, 0.8384], ["Si", 0.9054, 0.8515, 0.8169], ["Si", 0.0338, 0.5942, 0.594], ["Y", 0.2713, 0.5444, 0.6665], ["O", 0.5419, 0.1797, 0.8979], ["O", 0.0206, 0.6502, 0.5461], ["O", 0.395, 0.3444, 0.5621], ["Y", 0.5881, 0.4101, 0.6623], ["Y", 0.1168, 0.3062, 0.7295], ["O", 0.9644, 0.657, 0.7194], ["O", 0.7716, 0.9769, 0.6199], ["O", 0.6825, 0.7102, 0.5668], ["O", 0.7925, 0.2132, 0.7612], ["O", 0.4781, 0.2475, 0.6617], ["Y", 0.2324, 0.6447, 0.5343], ["Y", 0.9774, 0.4546, 0.5131], ["Si", 0.5308, 0.7905, 0.7695], ["Y", 0.644, 0.8886, 0.5836], ["Y", 0.4799, 0.0313, 0.8434], ["O", 0.9919, 0.3046, 0.9501], ["O", 0.6763, 0.6091, 0.6567], ["N", 0.8955, 0.8693, 0.8687], ["Y", 0.84, 0.5442, 0.6875], ["O", 0.181, 0.4872, 0.8793], ["O", 0.9055, 0.3756, 0.4466], ["O", 0.9176, 0.9475, 0.6839], ["Y", 0.4081, 0.5493, 0.7608], ["Y", 0.1894, 0.3621, 0.9362], ["O", 0.9334, 0.3017, 0.8481], ["Si", 0.3096, 0.829, 0.7125], ["Y", 0.9505, 0.5545, 0.9226], ["Si", 0.8102, 0.35, 0.7462], ["O", 0.2337, 0.6763, 0.8241], ["O", 0.7057, 0.4104, 0.7185], ["O", 0.7385, 0.2383, 0.4788], ["O", 0.5329, 0.4407, 0.4874], ["Si", 0.4867, 0.0609, 0.5258], ["O", 0.775, 0.4792, 0.5292], ["Y", 0.7328, 0.2523, 0.8266], ["Y", 0.9728, 0.7629, 0.4863], ["O", 0.4695, 0.3988, 0.8886], ["Si", 0.4701, 0.2864, 0.9203], ["N", 0.3474, 0.4662, 0.8225], ["N", 0.6457, 0.1201, 0.9707], ["O", 0.1418, 0.1955, 0.7849], ["N", 0.0404, 0.7939, 0.804], ["O", 0.581, 0.1464, 0.5486], ["O", 0.0621, 0.448, 0.799], ["O", 0.18, 0.7411, 0.4753], ["Y", 0.4938, 0.056, 0.6703], ["Y", 0.7407, 0.823, 0.9097], ["O", 0.4006, 0.4686, 0.6252], ["N", 0.15, 0.1447, 0.9804], ["O", 0.521, 0.8762, 0.6356], ["O", 0.9853, 0.456, 0.5825], ["N", 0.3526, 0.8906, 0.4512], ["Y", 0.322, 0.8837, 0.6074], ["N", 0.94, 0.6404, 0.6309], ["Y", 0.525, 0.5681, 0.9264], ["O", 0.3263, 0.5063, 0.9575], ["O", 0.5613, 0.6564, 0.7861], ["O", 0.3707, 0.9572, 0.71], ["Y", 0.0957, 0.063, 0.6489], ["O", 0.1744, 0.4533, 0.5158], ["Si", 0.4498, 0.4711, 0.5785], ["O", 0.6252, 0.975, 0.8965], ["O", 0.9331, 0.3698, 0.7173], ["O", 0.1967, 0.1909, 0.4636], ["Y", 0.7206, 0.6028, 0.8236], ["Y", 0.088, 0.6316, 0.7662], ["Si", 0.1663, 0.8116, 0.8308], ["O", 0.2294, 0.5278, 0.7343], ["O", 0.5937, 0.4502, 0.5833], ["O", 0.0489, 0.9983, 0.9143], ["O", 0.7658, 0.1678, 0.8947], ["O", 0.2309, 0.9297, 0.814], ["O", 0.6268, 0.6113, 0.9889], ["O", 0.9046, 0.151, 0.6502], ["Y", 0.017, 0.787, 0.6718], ["Y", 0.1905, 0.3133, 0.8314], ["O", 0.606, 0.6215, 0.4438], ["Y", 0.3103, 0.2612, 0.6206], ["O", 0.6655, 0.6472, 0.8872], ["O", 0.5175, 0.889, 0.8029], ["O", 0.4813, 0.9349, 0.5507], ["O", 0.1438, 0.2268, 0.8873], ["Si", 0.0106, 0.8624, 0.9016], ["O", 0.6397, 0.097, 0.8101], ["O", 0.3717, 0.6381, 0.8868], ["O", 0.798, 0.4949, 0.9557], ["O", 0.583, 0.3852, 0.8202], ["O", 0.1224, 0.2112, 0.6075], ["O", 0.7961, 0.4066, 0.6389], ["O", 0.9045, 0.9784, 0.7891], ["O", 0.7898, 0.7732, 0.8033], ["O", 0.2864, 0.9539, 0.9676], ["O", 0.7711, 0.7315, 0.4826], ["O", 0.0981, 0.5202, 0.9644], ["Y", 0.2307, 0.9661, 0.4995], ["O", 0.703, 0.0588, 0.692], ["O", 0.1707, 0.8219, 0.7262], ["O", 0.1427, 0.8836, 0.6349], ["O", 0.6154, 0.8325, 0.7319], ["O", 0.3891, 0.2356, 0.836], ["O", 0.0425, 0.957, 0.4782], ["O", 0.3602, 0.955, 0.8886], ["O", 0.3321, 0.7469, 0.671], ["Si", 0.2834, 0.5675, 0.8557], ["Y", 0.9815, 0.3244, 0.6339], ["Y", 0.3009, 0.3129, 0.5038], ["N", 0.8174, 0.4328, 0.791], ["O", 0.4653, 0.539, 0.6987], ["Y", 0.5432, 0.7247, 0.679], ["Si", 0.8189, 0.0364, 0.6613], ["Y", 0.7295, 0.0124, 0.7594], ["O", 0.9051, 0.5369, 0.8564], ["Y", 0.7743, 0.5549, 0.5945], ["O", 0.3658, 0.3558, 0.4419], ["O", 0.3289, 0.0673, 0.63], ["O", 0.9001, 0.8399, 0.4292], ["O", 0.4201, 0.5871, 0.551], ["Y", 0.2365, 0.075, 0.9161], ["N", 0.9677, 0.7596, 0.9385], ["Y", 0.1047, 0.0076, 0.7664], ["O", 0.2414, 0.8393, 0.5496], ["O", 0.1193, 0.122, 0.7101], ["Y", 0.6414, 0.3177, 0.5259]]}, "structure_after_r2scan": {"lattice_angstrom": [[11.229, 0.0, 0.0], [0.0, 11.229, 0.0], [0.0, 0.0, 32.881]], "sites_fractional": [["Ge", 0.9979, 0.9665, 0.4261], ["Ge", 0.2512, 0.2574, 0.4154], ["Ge", 0.9789, 0.4947, 0.4181], ["Ge", 0.2636, 0.7671, 0.4282], ["Ge", 0.4713, 0.978, 0.4296], ["Ge", 0.7821, 0.2725, 0.4304], ["Ge", 0.4942, 0.4692, 0.4316], ["Ge", 0.7248, 0.7271, 0.4273], ["Ge", 0.3765, 0.1161, 0.3815], ["Ge", 0.3734, 0.6123, 0.3901], ["Ge", 0.8791, 0.1193, 0.3892], ["Ge", 0.8563, 0.6251, 0.3793], ["Si", 0.1242, 0.3848, 0.379], ["Si", 0.1344, 0.8709, 0.381], ["Si", 0.6314, 0.3695, 0.3862], ["Si", 0.6216, 0.8773, 0.3884], ["Si", 0.2496, 0.9976, 0.3398], ["Si", 0.2518, 0.5043, 0.341], ["Si", 0.7477, 0.9981, 0.3448], ["Si", 0.7411, 0.4927, 0.3401], ["Ge", 0.9981, 0.248, 0.3424], ["Ge", 0.9994, 0.7498, 0.3414], ["Ge", 0.5044, 0.2491, 0.3422], ["Ge", 0.4989, 0.7478, 0.3452], ["Ge", 0.1264, 0.1236, 0.2988], ["Ge", 0.3736, 0.3764, 0.2988], ["Ge", 0.1264, 0.6236, 0.2988], ["Ge", 0.3736, 0.8764, 0.2988], ["Ge", 0.6264, 0.1236, 0.2988], ["Ge", 0.8736, 0.3764, 0.2988], ["Ge", 0.6264, 0.6236, 0.2988], ["Ge", 0.8736, 0.8764, 0.2988], ["Ge", 0.0014, 0.9986, 0.2552], ["Ge", 0.2486, 0.2514, 0.2552], ["Ge", 0.0014, 0.4986, 0.2552], ["Ge", 0.2486, 0.7514, 0.2552], ["Ge", 0.5014, 0.9986, 0.2552], ["Ge", 0.7486, 0.2514, 0.2552], ["Ge", 0.5014, 0.4986, 0.2552], ["Ge", 0.7486, 0.7514, 0.2552], ["Ge", 0.3736, 0.1236, 0.2125], ["Ge", 0.3736, 0.6236, 0.2125], ["Ge", 0.8736, 0.1236, 0.2125], ["Ge", 0.8736, 0.6236, 0.2125], ["Si", 0.1264, 0.3764, 0.2125], ["Si", 0.1264, 0.8764, 0.2125], ["Si", 0.6264, 0.3764, 0.2125], ["Si", 0.6264, 0.8764, 0.2125], ["Si", 0.2486, 0.9986, 0.1708], ["Si", 0.2486, 0.4986, 0.1708], ["Si", 0.7486, 0.9986, 0.1708], ["Si", 0.7486, 0.4986, 0.1708], ["Ge", 0.0014, 0.2514, 0.1707], ["Ge", 0.0014, 0.7514, 0.1707], ["Ge", 0.5014, 0.2514, 0.1707], ["Ge", 0.5014, 0.7514, 0.1707], ["Ge", 0.1264, 0.1236, 0.1281], ["Ge", 0.3736, 0.3764, 0.1281], ["Ge", 0.1264, 0.6236, 0.1281], ["Ge", 0.3736, 0.8764, 0.1281], ["Ge", 0.6264, 0.1236, 0.1281], ["Ge", 0.8736, 0.3764, 0.1281], ["Ge", 0.6264, 0.6236, 0.1281], ["Ge", 0.8736, 0.8764, 0.1281], ["Ge", 0.9932, 0.0022, 0.0847], ["Ge", 0.2519, 0.2565, 0.0825], ["Ge", 0.0024, 0.4983, 0.083], ["Ge", 0.2466, 0.7549, 0.0842], ["Ge", 0.4995, 0.0002, 0.0839], ["Ge", 0.7558, 0.2477, 0.0851], ["Ge", 0.5001, 0.4961, 0.0836], ["Ge", 0.7551, 0.7516, 0.083], ["Ge", 0.3803, 0.1284, 0.0388], ["Ge", 0.3597, 0.6155, 0.0418], ["Ge", 0.8686, 0.12, 0.0379], ["Ge", 0.8865, 0.6305, 0.038], ["Si", 0.1357, 0.3896, 0.0387], ["Si", 0.121, 0.8876, 0.0432], ["Si", 0.6442, 0.3792, 0.0436], ["Si", 0.6294, 0.8806, 0.042], ["Si", 0.2218, 0.0284, 0.0037], ["Si", 0.2139, 0.5508, 0.9883], ["Si", 0.7275, 0.0089, 0.9958], ["Si", 0.7389, 0.5228, 1.0], ["Ge", 0.0243, 0.2353, 0.0015], ["Ge", 0.0266, 0.7536, 0.9925], ["Ge", 0.5507, 0.2313, 0.0013], ["Ge", 0.5156, 0.7278, 0.0066], ["Si", 0.6439, 0.0884, 0.9181], ["O", 0.3374, 0.1081, 0.519], ["O", 0.9961, 0.5788, 0.4641], ["O", 0.3737, 0.7428, 0.7467], ["O", 0.527, 0.0564, 0.4734], ["O", 0.1872, 0.698, 0.9805], ["O", 0.4794, 0.7431, 0.9525], ["Y", 0.6219, 0.613, 0.5071], ["Si", 0.9149, 0.4088, 0.8224], ["O", 0.3317, 0.223, 0.932], ["O", 0.1483, 0.3546, 0.6678], ["Y", 0.9436, 0.1645, 0.9035], ["O", 0.1508, 0.5916, 0.6064], ["Y", 0.3067, 0.7889, 0.9262], ["O", 0.1256, 0.7948, 0.8812], ["O", 0.5273, 0.3349, 0.9576], ["O", 0.7795, 0.9348, 0.9578], ["Si", 0.4385, 0.3521, 0.8387], ["Si", 0.8841, 0.8292, 0.818], ["Si", 0.0082, 0.5861, 0.5952], ["Y", 0.243, 0.5303, 0.6668], ["O", 0.5331, 0.1689, 0.8977], ["O", 0.0007, 0.6421, 0.5473], ["O", 0.3675, 0.3309, 0.5622], ["Y", 0.5593, 0.3978, 0.6615], ["Y", 0.0908, 0.2932, 0.7306], ["O", 0.9343, 0.6433, 0.7204], ["O", 0.7443, 0.9569, 0.6194], ["O", 0.6543, 0.7014, 0.5657], ["O", 0.7771, 0.1962, 0.7584], ["O", 0.4454, 0.2361, 0.6608], ["Y", 0.212, 0.6284, 0.5348], ["Y", 0.9572, 0.4507, 0.513], ["Si", 0.507, 0.777, 0.7714], ["Y", 0.61, 0.877, 0.5826], ["Y", 0.4692, 0.0146, 0.8447], ["O", 0.9808, 0.2946, 0.9501], ["O", 0.6466, 0.6015, 0.6575], ["N", 0.8759, 0.845, 0.8698], ["Y", 0.8091, 0.5329, 0.6877], ["O", 0.167, 0.4727, 0.8781], ["O", 0.9002, 0.3775, 0.4458], ["O", 0.8633, 0.9359, 0.6906], ["Y", 0.3788, 0.5409, 0.7606], ["Y", 0.1782, 0.3493, 0.9365], ["O", 0.9136, 0.2792, 0.8459], ["Si", 0.2795, 0.8165, 0.7145], ["Y", 0.9424, 0.5459, 0.9217], ["Si", 0.7878, 0.3348, 0.7445], ["O", 0.2182, 0.6597, 0.823], ["O", 0.6794, 0.3929, 0.718], ["O", 0.741, 0.2403, 0.48], ["O", 0.5283, 0.4415, 0.4857], ["Si", 0.4766, 0.0608, 0.5208], ["O", 0.7558, 0.4776, 0.5298], ["Y", 0.7165, 0.2273, 0.8251], ["Y", 0.9654, 0.7614, 0.4858], ["O", 0.4519, 0.3856, 0.8886], ["Si", 0.458, 0.2732, 0.9202], ["N", 0.3357, 0.4525, 0.8222], ["N", 0.6369, 0.1128, 0.9708], ["O", 0.1294, 0.1803, 0.7845], ["N", 0.019, 0.7705, 0.8058], ["O", 0.5644, 0.145, 0.5467], ["O", 0.0426, 0.4248, 0.7976], ["O", 0.184, 0.736, 0.4762], ["Y", 0.4595, 0.0467, 0.6702], ["Y", 0.7199, 0.8063, 0.911], ["O", 0.3739, 0.4561, 0.6252], ["N", 0.1398, 0.1364, 0.9799], ["O", 0.4848, 0.8651, 0.6351], ["O", 0.9602, 0.448, 0.5836], ["N", 0.3564, 0.883, 0.4509], ["Y", 0.2805, 0.8623, 0.6141], ["N", 0.9127, 0.6305, 0.6322], ["Y", 0.507, 0.554, 0.9282], ["O", 0.3152, 0.4927, 0.9579], ["O", 0.5419, 0.6393, 0.7829], ["O", 0.338, 0.9454, 0.7096], ["Y", 0.0713, 0.0575, 0.6486], ["O", 0.1524, 0.4419, 0.5173], ["Si", 0.4255, 0.4557, 0.5786], ["O", 0.6085, 0.9613, 0.8972], ["O", 0.9083, 0.3574, 0.7144], ["O", 0.1779, 0.1999, 0.4587], ["Y", 0.6965, 0.5803, 0.8242], ["Y", 0.0566, 0.6121, 0.7671], ["Si", 0.1472, 0.7931, 0.8306], ["O", 0.2011, 0.5163, 0.7342], ["O", 0.5688, 0.4343, 0.5848], ["O", 0.0327, 0.9861, 0.9113], ["O", 0.7534, 0.1481, 0.8928], ["O", 0.207, 0.9126, 0.813], ["O", 0.6203, 0.6068, 0.9884], ["O", 0.8764, 0.1335, 0.6488], ["Y", 0.9743, 0.7804, 0.675], ["Y", 0.1776, 0.2986, 0.8313], ["O", 0.5997, 0.6231, 0.4401], ["Y", 0.2791, 0.2524, 0.6197], ["O", 0.6451, 0.6307, 0.8872], ["O", 0.4871, 0.8597, 0.8089], ["O", 0.4702, 0.9286, 0.5411], ["O", 0.1283, 0.2157, 0.887], ["Si", 0.994, 0.848, 0.9018], ["O", 0.6236, 0.073, 0.8057], ["O", 0.3553, 0.6252, 0.8868], ["O", 0.7906, 0.4904, 0.9556], ["O", 0.5724, 0.3668, 0.8222], ["O", 0.0915, 0.2043, 0.6069], ["O", 0.7676, 0.3976, 0.6386], ["O", 0.8841, 0.9567, 0.7902], ["O", 0.7719, 0.747, 0.8038], ["O", 0.2726, 0.9441, 0.9666], ["O", 0.7673, 0.7266, 0.481], ["O", 0.0882, 0.5103, 0.9626], ["Y", 0.2353, 0.94, 0.5023], ["O", 0.6638, 0.0559, 0.6879], ["O", 0.1408, 0.811, 0.7275], ["O", 0.1013, 0.8731, 0.6381], ["O", 0.5869, 0.829, 0.7338], ["O", 0.3762, 0.221, 0.8357], ["O", 0.0485, 0.9511, 0.4788], ["O", 0.3434, 0.9411, 0.888], ["O", 0.3004, 0.734, 0.6729], ["Si", 0.2698, 0.5536, 0.8554], ["Y", 0.9506, 0.3146, 0.6348], ["Y", 0.2793, 0.3037, 0.502], ["N", 0.7998, 0.4151, 0.7891], ["O", 0.437, 0.5284, 0.6984], ["Y", 0.5135, 0.716, 0.6804], ["Si", 0.7837, 0.0248, 0.6603], ["Y", 0.7198, 0.9982, 0.7536], ["O", 0.8873, 0.5142, 0.8556], ["Y", 0.7455, 0.548, 0.5944], ["O", 0.3605, 0.355, 0.4422], ["O", 0.2887, 0.0546, 0.6309], ["O", 0.9009, 0.8407, 0.4296], ["O", 0.3945, 0.5709, 0.5514], ["Y", 0.2208, 0.0621, 0.9151], ["N", 0.9605, 0.7494, 0.9405], ["Y", 0.0816, 0.9944, 0.7676], ["O", 0.2263, 0.8203, 0.5542], ["O", 0.0832, 0.1094, 0.7107], ["Y", 0.6294, 0.3147, 0.5241]]}, "definitions": "The barrier for holes is the channel's valence edge less the insulator's, and that for electrons is the insulator's conduction edge less the channel's. By our own rule, the glass's valence edge passes over one filled level for every 20 anions, which in oxides usually puts it 0.2 to 0.7 eV under the highest, and with nitrogen can put it further. Its conduction edge passes over up to as many empty levels that are spread over fewer than ten atoms.", "run_times": ["r²SCAN and HSE06 on the channel's crystal in our DFT code (8 atoms): 227 s on 16 vCPUs (AMD EPYC).", "melt, quench and vibrations of the glass with PET-MAD, 6 runs (103 atoms): 1,673 to 2,345 s each on 4 vCPUs (AMD EPYC).", "r²SCAN relaxation of the glass in our DFT code, 6 runs (103 atoms): 147 to 451 s each on 16 vCPUs (AMD EPYC, Intel Xeon).", "levels of the glass in our DFT code, once with HSE06 and twice with dielectric-dependent PBE0, 6 runs (103 atoms): 207 to 325 s each on 16 vCPUs (AMD EPYC, Intel Xeon).", "melt and quench of the insulator on the channel with PET-MAD, 10 runs (232 atoms): 556 to 2,090 s each on 16 vCPUs (AMD EPYC, Intel Xeon).", "r²SCAN relaxation of the stack in our DFT code, 10 runs (232 atoms): 200 to 731 s each on 16 vCPUs (AMD EPYC, Intel Xeon)."]}